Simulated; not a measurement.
{"material": "amorphous Fe₄₅B₂₆Co₁₈Nb₁₁", "nominal_atomic_percent": {"B": 26.0, "Co": 18.0, "Fe": 45.0, "Nb": 11.0}, "how_its_cells_were_made": "The learned potential PET-OMat-S 1.0 cooled 4 melts of about 100 atoms (starting temperature 2900 to 3400 K) at 81 to 94 K/ps, with its pressure corrected to DFT's, to 45% of their starting temperature, and then to 300 K in a few ps. VASP, in r²SCAN at one k-point, with collinear spin from a ferromagnetic start, then relaxed each glass's atoms and volume at 0 K. So fast a quench leaves more disorder than a real glass has, and the composition may really crystallise or unmix.", "cell": "Number 3 of 4. One cell's values scatter about the glass's.", "atoms_in_the_cell": {"B": 25, "Co": 18, "Fe": 44, "Nb": 11}, "structure": {"method": "A learned potential's quench, relaxed in r²SCAN by VASP.", "cubic_cell_side_angstrom": 10.144, "positions_angstrom": {"B": [[3.52, 3.69, 1.62], [4.33, 8.05, 4.32], [9.67, 0.22, 6.99], [8.44, 10.04, 0.88], [9.21, 8.55, 1.36], [7.88, 1.82, 9.0], [1.25, 0.43, 2.27], [1.76, 2.39, 7.33], [7.76, 1.56, 4.85], [7.47, 7.42, 5.07], [3.51, 5.48, 1.45], [1.32, 5.91, 9.38], [4.03, 6.66, 6.96], [0.64, 3.97, 4.22], [8.8, 4.37, 1.75], [2.14, 2.43, 9.16], [2.55, 9.58, 6.4], [5.93, 8.72, 0.08], [5.13, 10.1, 1.33], [9.51, 7.95, 7.86], [7.47, 3.56, 2.38], [0.61, 3.16, 9.8], [4.23, 9.4, 5.6], [8.44, 4.87, 6.65], [2.33, 0.56, 9.88]], "Co": [[0.57, 4.02, 2.24], [2.77, 5.21, 6.28], [6.83, 3.27, 0.49], [2.88, 7.67, 5.61], [1.53, 6.08, 1.49], [2.71, 4.44, 3.47], [1.21, 0.88, 6.16], [7.21, 5.63, 1.38], [3.04, 9.93, 1.52], [2.34, 4.25, 0.11], [0.35, 4.94, 6.0], [4.94, 9.61, 3.33], [1.2, 4.19, 8.09], [8.8, 3.49, 8.47], [3.49, 1.21, 5.59], [3.23, 5.78, 8.6], [6.63, 3.08, 4.12], [9.42, 0.11, 2.64]], "Fe": [[0.57, 8.64, 5.95], [5.53, 7.77, 5.98], [1.21, 1.9, 3.7], [4.31, 5.95, 4.76], [6.16, 7.21, 3.45], [9.13, 8.09, 3.77], [1.76, 2.11, 1.19], [7.74, 1.14, 7.06], [2.89, 0.82, 7.98], [7.08, 3.32, 6.32], [8.82, 9.84, 8.9], [0.24, 1.53, 8.5], [7.18, 5.25, 9.15], [3.62, 3.35, 7.88], [9.38, 0.3, 4.91], [9.33, 6.54, 1.84], [6.64, 5.46, 5.38], [1.42, 6.94, 7.48], [8.27, 8.89, 6.43], [4.3, 9.71, 9.57], [9.89, 4.92, 0.13], [5.3, 6.96, 1.11], [7.79, 7.74, 9.77], [7.24, 9.5, 4.35], [7.33, 6.83, 7.36], [5.29, 7.13, 8.83], [2.18, 3.21, 5.49], [5.1, 1.35, 7.56], [3.62, 8.5, 7.73], [6.21, 3.08, 8.46], [9.27, 6.8, 5.97], [7.14, 8.69, 1.84], [6.72, 0.52, 10.03], [0.12, 7.59, 9.83], [9.46, 5.87, 8.2], [1.02, 8.33, 2.14], [4.85, 4.73, 10.01], [5.74, 1.05, 5.2], [5.31, 5.09, 7.32], [0.51, 9.98, 0.46], [9.06, 2.6, 3.46], [4.66, 3.51, 5.42], [3.4, 7.18, 2.72], [1.12, 9.34, 8.25]], "Nb": [[1.19, 6.44, 4.19], [4.33, 2.04, 0.14], [6.82, 1.22, 2.46], [3.92, 1.88, 3.06], [9.65, 2.74, 6.02], [5.32, 4.61, 2.74], [8.58, 5.11, 3.97], [9.06, 2.15, 0.84], [2.21, 9.52, 4.04], [2.73, 7.76, 0.06], [6.21, 9.33, 7.83]]}}, "density": {"method": "The volume that VASP's r²SCAN gave after the learned potential's quench.", "known_error": "Against 31 measured amorphous metals it was 3% high on average, and its root-mean-square error in a change was 9%.", "g_per_cm3": 7.65}}